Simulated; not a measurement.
{"formula": "Mg2P2Se6", "space_group": "C2/m", "property": "large polarons", "method": {"name": "r²SCAN+rVV10, by Fröhlich's model and Feynman's solution of it, from the band masses, the Born charges and the vibrations at Γ, with the response to a field in r²SCAN", "program": "dft", "known_error": "In our tests on six simple semiconductors and halides, the electrons' coupling lay within 20% of the value that follows from measurements in five (listed by Devreese, arXiv:cond-mat/0004497) and was half of it in CuCl (whose measured phonon we took from memory), and holes, edges of d or f bands and compounds of Pb, Bi or Po weren't tested."}, "notes": ["Spin–orbit coupling is left out. Where an edge is made of the levels of Se, other than s levels, it can change that carrier's mass severalfold, and the other values change with the mass.", "Masses are in electron masses, at the polar phonons' energy from each band edge, and α is the Fröhlich coupling. The model leaves out short-range forces, which can trap a carrier whatever its α.", "Here k is in the reciprocal vectors of the cell that is given.", "The remaining notes are on the crystal's structure and ground state.", "The gap in r²SCAN+rVV10 is typically 20 to 30% too narrow, by our tests."], "caution": "Some of these results are doubtful; see the notes after them.", "structure": {"cell": {"a": 6.389, "b": 11.071, "c": 7.127, "beta": 106.97}, "sites": [["Mg", "4g", 0, 0.1671, 0], ["P", "4i", 0.447, 0, 0.8371], ["Se", "4i", 0.2512, 0, 0.2505], ["Se", "8j", 0.2468, 0.335, 0.2519]], "relaxed_in": "r²SCAN+rVV10", "starting_structure": "a calculated one from the Alexandria database"}, "values": {"electron_frohlich_coupling": null, "electron_polaron_binding_meV": null, "electron_polaron_mass_m_e": null, "hole_frohlich_coupling": 0.854, "hole_polaron_binding_meV": 30, "hole_polaron_mass_m_e": 0.93, "mean_longitudinal_polar_phonon_meV": 35}, "ground_state": {"method": "r²SCAN+rVV10", "program": "dft", "energy_above_hull_meV_per_atom": 0, "magnetic_order": "none"}, "notes_on_the_results": {"notes": ["ε∞ is 5.94 and ε₀ is 8.49, and 1/ε∞ − 1/ε₀, as a mean over directions, is 0.0475. The longitudinal polar modes that screen most lie between 29 and 57 meV.", "Electrons, at a point near k = (0.67, 0.01, −0.46): the conductivity mass is 0.53, and α uses ⟨√m⟩² = 0.62. Summed over the polar modes, α is 0.71, and with a mean phonon of 35 meV the length √(ħ/2mω) is 13.3 Å. The polaron is bound by 25.1 meV, and its mass is 0.62. With the band's anisotropy, the coupling is taken to add to the polaron's mass as α = 0.88 would in a round band. By direction and band, the masses run from about 0.36 to 2.4 or more, so one mass stands for them only roughly. None of these numbers for the electrons counts as a value, since in r²SCAN+rVV10 another valley at a point near k = (0.65, 0, −0.01), or a flat stretch of the band, lies within 0.05 eV of their edge, and the model leaves that out.", "Holes, at a point near k = (0.33, 1, −0.33): the conductivity mass is 0.77, and α uses ⟨√m⟩² = 0.89. Summed over the polar modes, α is 0.85, and with a mean phonon of 35 meV the length √(ħ/2mω) is 11.1 Å. The polaron is bound by 30.1 meV, and its mass is 0.93. With the band's anisotropy, the coupling is taken to add to the polaron's mass as α = 1.07 would in a round band. By direction and band, the masses run from about 0.51 to 3.4 or more, so one mass stands for them only roughly."]}, "run_times": {"this_property": ["r²SCAN+rVV10 finite-difference Γ-point phonons with their ground state (10 atoms, 80 k-points): 98 s on 16 vCPUs (Intel Xeon).", "r²SCAN DFPT permittivity and Born charges with their ground state (10 atoms, 80 k-points, 7×7×7 k-mesh for the density and further k-points of its own for the field's response): 71 s on 16 vCPUs (AMD EPYC).", "r²SCAN+rVV10 single point with band energies, 2 runs (10 atoms, 36 k-points, bands at 393 k-points): 10 to 18 s each on 16 vCPUs.", "r²SCAN+rVV10 single point with band energies, 4 runs (10 atoms, 36 k-points): from 8 s (bands at 1 k-point) to 10 s (bands at 10 k-points) on 4 vCPUs (Intel Xeon), summing to 37 s.", "Together these used 55 vCPU-minutes."]}}